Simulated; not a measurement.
{"step": "cyclo[C(CHCH)CH(O)CHCHCHCH]* → cyclo[C(CHC)CH(O)CHCHCHCH]* + H*", "face": "Ru(10-15)", "about": "Part of a network of reactions for the thermal atomic layer deposition of Ru on itself. The slab was cut from the crystal at rev-vdW-DF2's lattice (a = 2.711, c = 4.276 Å), and is 7.2 Å thick, with its lowest 50% of atoms held. It has narrow (0001) terraces, between steps of both close-packed sorts. In rev-vdW-DF2's tests of this slab with Cl, CO and an adatom, a finer k-mesh than the energies' moved an energy of adsorption by up to 0.01 eV (0.6%), a wider cell (where the site was the same) by 0.01 eV (0.6%), and more held layers by 0.13 eV (7.0%), where the percentages are of those energies' mean size.", "method": "Plane-wave PAW DFT in our DFT code. rev-vdW-DF2 made the structures and vibrations, from starts that learned potentials proposed, and r²SCAN+rVV10, optB88-vdW and RPBE are single points on those structures. optB88-vdW is close kin to rev-vdW-DF2, so their agreement shows little, and RPBE has no dispersion, so it binds large fragments too weakly. A star marks what is adsorbed. Each fragment is alone in its cell on a clean face, where a film that grows is crowded and rough. Energies are electronic, with no zero-point energy unless they say so. The slab is Ru80, with its lowest 40 atoms held, in a cell of 1.35 nm² by 25 Å, with a dipole correction. Its k-mesh is 2×2 shifted for structures and 3×3 for energies, which are extrapolated from a Gaussian smearing of 0.2 eV. Each energy had a search for lower electronic states. rev-vdW-DF2's also tested for a magnet, and the other methods have spin only where it found one. Wavenumbers are with the slab held still, so by the reduced mass the stretch of a bond to one of its atoms is too low, by up to about half where that atom is much the lighter. Reactants and products are each at their lowest found, and apart, from runs that aren't among those timed here. Atoms count as bonded within 1.22 times the sum of their covalent radii plus 0.1 Å, and hollows of different stacking aren't told apart.", "search": "The learned potential PET-MAD began 18 scans and 40 guesses with the bonds half made, and refined the lowest, which it also tried at 24 other places. Another learned potential climbed from 32 copies of the lowest tops. DFT tried 2 of the lowest paths, and a lower one may exist. Moves between sites and conformers are taken to be faster than the step. One calculator jumped between all these structures, which is the likely cause of any warning on its trajectory's energy.", "known_errors": ["Against 15 barriers of small molecules on Ru, Rh, Ir and NiAl, derived from measurements (three are those of functionals that match molecular beams, one of them RPBE), the mean absolute error was 0.41 eV (46% of the mean size) in rev-vdW-DF2, 0.50 (55%) in r²SCAN+rVV10, 0.35 (39%) in optB88-vdW and 0.16 (18%) in RPBE. On average rev-vdW-DF2 put the 7 from the gas 0.56 eV (77%) too low, the 5 splittings on the surface 0.29 eV (31%) too low and the 3 recombinations 0.28 eV (22%) too high. In rev-vdW-DF2, 29 differences between them of over 0.2 eV (0.87 on average) were 58% off, and 86% had the right sign. So rev-vdW-DF2 missed our pass mark (0.2 eV and 25%, with differences under 50% off and 85% right in sign). RPBE met it. Trends between faces are barely tested. No measured case had a halogen, a precursor or a large ligand, or was on Mo or a silicide.", "A random 162 steps were searched again on PET-MAD alone, about three times as hard and from another seed. In rev-vdW-DF2 its top was over 0.1 eV lower (about 14% of a typical barrier) in 24, and that much higher in 11. Only 10 of the lower ones were converged saddles that lead to the products, and those were at most 0.5 eV lower.", "As a test of the program alone, VASP made r²SCAN+rVV10 single points on the same structures for 1099 steps of smaller fragments without spin. Its barriers differed from our DFT code's by a mean 0.004 eV (0.6% of their mean size), and by at most 0.03."], "outcome": "The top is a saddle that was converged on DFT's forces, with a negative curvature along its mode. DFT relaxations from its two sides gave the structures before and after it. Those could stop at 0.05 eV/Å, so either may be a shelf and no true minimum.", "top_above_the_reactants_eV": {"rev-vdW-DF2": 0.05, "r²SCAN+rVV10": 0.06, "optB88-vdW": 0.06, "RPBE": 0.04, "range": "0.02 eV, of values near zero (0.01 eV without RPBE)"}, "reaction_energy_eV": {"rev-vdW-DF2": -0.8, "r²SCAN+rVV10": -0.85, "optB88-vdW": -0.81, "RPBE": -0.83, "range": "0.05 eV, 6% of their mean size (0.05 eV without RPBE)", "signs": "agree"}, "rates": {"about": "By transition-state theory, at kT/h over the highest in free energy of the top and the two sides, with no tunnelling, diffusion or count of equivalent paths. Where two fragments meet, a constant is per site, and is to be multiplied by both coverages. The adsorbate's atoms vibrate harmonically on a rigid slab, with imaginary modes and those under 50 cm⁻¹ raised to that, which understates the entropy of what is loosely bound.", "°C": [200, 300, 400], "forward": {"rev-vdW-DF2_zero_point_change_to_the_top_eV": -0.08, "rev-vdW-DF2_prefactor_over_the_top_at_300_°C_per_s": "9.6e+12", "log10_rate_constant_per_s": {"rev-vdW-DF2": [13.0, 13.1, 13.1], "r²SCAN+rVV10": [13.0, 13.1, 13.1], "optB88-vdW": [13.0, 13.1, 13.1], "RPBE": [13.0, 13.1, 13.1], "range": [0.0, 0.0, 0.0], "range_without_RPBE": [0.0, 0.0, 0.0]}}, "backward": {"rev-vdW-DF2_zero_point_change_to_the_top_eV": -0.04, "rev-vdW-DF2_prefactor_over_the_top_at_300_°C_per_s": "8.1e+12", "log10_rate_constant_per_s": {"rev-vdW-DF2": [4.0, 5.6, 6.8], "r²SCAN+rVV10": [3.4, 5.1, 6.4], "optB88-vdW": [3.8, 5.5, 6.7], "RPBE": [3.7, 5.4, 6.6], "range": [0.6, 0.5, 0.4], "range_without_RPBE": [0.6, 0.5, 0.4]}}}, "in_rev-vdW-DF2": {"apart": {"cyclo[C(CHCH)CH(O)CHCHCHCH]*": "C to 4 Ru; H to 2 Ru; C to 1 Ru (×5); C to 2 Ru; O to 1 Ru", "cyclo[C(CHC)CH(O)CHCHCHCH]*": "C to 4 Ru; C to 1 Ru (×5); C to 2 Ru; O to 1 Ru", "H*": "H to 2 Ru"}, "along_the_path": {"before": {"eV_against_the_top_on_the_structures_mesh": -0.04, "parting_C1–H2_Å": 1.24, "bonded": "C to 4 Ru; H to 2 Ru; C to 1 Ru (×5); C to 2 Ru; O to 1 Ru"}, "top": {"eV_against_the_top_on_the_structures_mesh": 0.0, "parting_C1–H2_Å": 1.47, "bonded": "C to 4 Ru; H to 2 Ru; C to 1 Ru (×5); C to 2 Ru; O to 1 Ru"}, "after": {"eV_against_the_top_on_the_structures_mesh": -0.8, "parting_C1–H2_Å": 2.91, "bonded": "C to 4 Ru; H to 3 Ru; C to 1 Ru (×5); C to 2 Ru; O to 1 Ru"}}, "at_the_top": {"bonds_to_the_slab_Å": {"C1–Ru(s)": [2.16, 2.17, 2.27, 2.32], "H2–Ru(s)": [1.88, 1.89], "C3–Ru(s)": [2.25], "C5–Ru(s)": [2.23], "C6–Ru(s)": [2.21], "C8–Ru(s)": [2.37], "C10–Ru(s)": [2.4, 2.43], "C12–Ru(s)": [2.1], "O16–Ru(s)": [1.97]}, "own_bonds_Å": {"C1–C3": 1.48, "C3–C5": 1.43, "C5–C6": 1.47, "C6–C8": 1.43, "C8–C10": 1.45, "C10–C12": 1.45, "C5–C14": 1.55, "C12–C14": 1.52, "C14–O16": 1.42}, "bader_charge_e": -1.43, "bader_charges_e": {"C1": -0.49, "C3": -0.09, "C5": -0.1, "C6": -0.11, "C8": -0.11, "C10": -0.17, "C12": -0.14, "C14": 0.55, "O16": -0.96}, "work_function_eV": {"clean": 4.87, "with_it": 4.54}, "d_band_centre_of_the_bonded_atoms_when_clean_eV": -1.43, "largest_move_of_a_slab_atom_Å": 0.17, "wavenumbers_cm-1": "701i 112 122 165 260 285 330 352 360 405 443 453 468 481 518 560 568 658 683 738 765 775 794 844 857 906 930 951 979 1046 1065 1089 1150 1200 1233 1248 1270 1295 1319 1341 1375 1406 2804 2962 3001 3013 3022 3077", "structure_Å": "C1 0.00 0.00 0.14; H2 1.16 0.10 1.03; C3 -1.21 0.15 0.98; H4 -1.37 1.13 1.46; C5 -2.09 -0.91 1.36; C6 -1.63 -2.30 1.30; H7 -0.55 -2.48 1.37; C8 -2.51 -3.38 1.64; H9 -2.07 -4.33 1.95; C10 -3.91 -3.12 1.91; H11 -4.50 -3.90 2.40; C12 -4.34 -1.74 2.04; H13 -5.29 -1.57 2.56; C14 -3.34 -0.60 2.21; H15 -3.03 -0.50 3.27; O16 -3.98 0.62 1.87; Ru(s) -0.51 1.29 -1.52; Ru(s) -0.22 -1.42 -1.49; Ru(s) 1.71 1.48 -0.12; Ru(s) 2.00 -1.15 -0.11; Ru(s) -2.60 -0.29 -0.72; Ru(s) -2.29 -3.00 -0.69; Ru(s) -4.71 -1.94 -0.02; Ru(s) -4.28 -4.60 0.02; Ru(s) -4.82 0.80 0.09"}}, "run_times": ["a search for a fragment's poses with the learned potential PET-MAD (96 atoms): 944 s on 16 vCPUs (Intel Xeon).", "a search for a step's saddles with the learned potential PET-MAD (96 atoms): 612 s on 16 vCPUs (Intel Xeon).", "rev-vdW-DF2 search for a saddle and its ends in our DFT code, with the learned potential PET-MAD choosing the steps (96 atoms): 1,046 s on 16 vCPUs (Intel Xeon).", "rev-vdW-DF2 relaxation of a slab in our DFT code (80 atoms): 45 s on 16 vCPUs (AMD EPYC).", "rev-vdW-DF2 single point on a slab in our DFT code, with a search for lower electronic states, 3 runs (80 to 96 atoms): 31 to 797 s each on 16 vCPUs (AMD EPYC, Intel Xeon).", "r²SCAN+rVV10 single point on a slab in our DFT code, with a search for lower electronic states, 2 runs (80 to 96 atoms): 170 to 590 s each on 16 vCPUs (AMD EPYC, Intel Xeon).", "optB88-vdW single point on a slab in our DFT code, with a search for lower electronic states, 2 runs (80 to 96 atoms): 45 to 238 s each on 16 vCPUs (AMD EPYC, Intel Xeon).", "RPBE single point on a slab in our DFT code, with a search for lower electronic states, 2 runs (80 to 96 atoms): 39 to 78 s each on 16 vCPUs (AMD EPYC).", "searches for saddles and their ends with a learned potential, and not DFT (96 atoms): 22 s on one shared H100.", "rev-vdW-DF2 force constants of an adsorbate by finite differences in our DFT code, 3 runs (96 atoms): 709 to 1,725 s each on 16 vCPUs (AMD EPYC)."]}